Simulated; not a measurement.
{"title": "The binding of Al–P pairs in Ru", "host": {"structure": "hexagonal close-packed", "space_group": "P6_3/mmc (194)", "sites_in_the_supercell": 96, "its_shortest_side_Å": 10.8}, "method": "Plane-wave PAW DFT in VASP 6.6.1, at 0 K and with no zero-point energy, in one periodic supercell of the ideal crystal. The learned potential PET-MAD proposed starts, and r²SCAN relaxed them. PBEsol and RPBE are single points on those structures, scaled to each one's own volume, and might themselves prefer others. All three share r²SCAN's corrections for a denser k-mesh and for elastic images. Relaxations were at a fixed lattice, at 420 eV on a 3×3×2 shifted mesh. The pairs' began shaken, and any symmetry that they nearly ended with was then made exact. The guests' values are from final single points at 500 eV, on a 4×4×4 shifted mesh, with Gaussian smearing of 0.2 eV extrapolated to none. The denser mesh is 6×6×6 shifted, with r²SCAN's density held, so VASP warns of its stress and forces, which aren't used. The ratios of the host's axes are r²SCAN's in our DFT code, another code. The potential relaxed 20 placings of the pair, and r²SCAN 6 of those: the nearest few, and the potential's lowest. So a lower form, or a bound one further apart, can have been missed. Sites are compared without the correction for images, with a replaced atom going to the bulk. No run with a guest had spin.", "definitions": "A binding energy is the total energy of the two lone guests' cells, less that of the pair's cell and the perfect one, so it's positive where they attract. It's corrected for each cell's elastic energy with its periodic images, by point dipoles in an anisotropic continuum, from r²SCAN's stresses and stiffness in all three methods. Each guest is on the site that r²SCAN found lowest for it alone, of those listed as tried, and may shift in a pair. Only the lowest place of each sort is given, and another, such as a second kind of void, can lie within 0.03 eV. The host lacks only the atoms that the guests replace. No further vacancy, antisite or third guest takes part, and nothing precipitates, though any of those may lie far lower. Spins are collinear, with no spin–orbit coupling. A relaxation volume is that by which the free crystal would swell, and a moment is that in the atom's own sphere. A guest's neighbours are the host's atoms up to 0.35 Å beyond its nearest. A lone guest's offset of under 0.1 Å from its site may only be left from a shaken start.", "lab_check": "Pairs of two substitutional guests narrowly missed one of our marks against measurements. For five first-neighbour pairs of In in Cu and Ag, measured by perturbed angular correlation (tabulated by Baumvol et al., Phys. Rev. B 22, 5115), r²SCAN's mean error is 0.032 eV, or 29% of their mean binding, where the mark was 30%. But its mean error in their differences is 78% of the mean difference, where the mark was 70%. The sign is right in those five, and in five of six others of In in Ag (measured by Sternik and Królas). The sixth, In–Mn, attracts in the lab, while r²SCAN finds next to no binding. No other host, and no non-metal guest, was checked.", "known_errors": "The cell's size is probably the largest error. Going from 108 to 256 atoms moved r²SCAN's binding energy of the closest pair by 0.004 eV (2%) for Al–Al in Cu and 0.005 (10%) for Cu–Cu in Al, but by 0.08 (48%) for Ti–O in Al, whose greatest fell by 0.06 (60%). So one of under about 0.1 eV may be the cell's, even where the methods agree. Relaxing at the coarser settings can leave 0.02 eV, which is 20% of a weak binding of 0.1 eV. In five cases, denser meshes moved r²SCAN's by up to 0.024 eV (at most 14% of a case's largest), and the other two methods', with the shared correction, by up to 0.04 (at most 42%). In two, a higher cutoff with harder datasets moved them by up to 0.008 eV (5%). Those tests moved a lone guest's relaxation volume by up to 1.3 Å³ (20%). A harder search with the same potential, from another seed, found no lower pair in 6 of 6 cases. All these tests were in Al or Cu, but for one of the self-consistent mesh in Mo. Halving the smearing moves a binding energy by 0.005 eV on average (5% of a weak one), and by up to 0.025. No second code has repeated these values.", "host's_volume_per_atom_Å³": {"r²SCAN": 13.56, "PBEsol": 13.33, "RPBE": 13.97}, "lone_guests_in_r²SCAN": {"Al": {"site": "in place of Ru", "neighbours_Å": "6 Ru at 2.67, 6 Ru at 2.73", "off_its_site_Å": 0.0, "Bader_charge": 2.0, "relaxation_volume_Å³": 0.6, "principal_elastic_dipoles_eV": [0.2, 0.2, 3.9]}, "P": {"site": "in place of Ru", "other_sites_tried_eV_above_it": {"between the sites": 3.02}, "neighbours_Å": "6 Ru at 2.63, 6 Ru at 2.73", "off_its_site_Å": 0.0, "Bader_charge": -0.35, "relaxation_volume_Å³": -1.3, "principal_elastic_dipoles_eV": [-2.8, -2.8, -2.5]}}, "pairs": [{"distance_Å": 2.9, "binding_energy_eV": {"r²SCAN": 0.136, "PBEsol": 0.143, "RPBE": 0.134}, "of_which_the_corrections_eV": {"for_images": 0.001, "to_the_densest_mesh": -0.028}, "r²SCAN": {"their_sites'_distance_Å": 2.65, "shared_neighbours": 2, "change_in_relaxation_volume_Å³": 0.3, "host's_largest_move_Å": 0.04, "Al": {"neighbours_Å": "2 Ru at 2.65, 2 Ru at 2.66, 1 Ru at 2.67, 2 Ru at 2.70, 2 Ru at 2.72, 2 Ru at 2.73", "off_its_site_Å": 0.04, "Bader_charge": 1.98}, "P": {"neighbours_Å": "2 Ru at 2.51, 2 Ru at 2.53, 2 Ru at 2.63, 1 Ru at 2.73, 2 Ru at 2.75", "off_its_site_Å": 0.25, "Bader_charge": -0.37}}}, {"distance_Å": 2.95, "binding_energy_eV": {"r²SCAN": -0.007, "PBEsol": 0.009, "RPBE": 0.005}, "of_which_the_corrections_eV": {"for_images": -0.001, "to_the_densest_mesh": -0.029}, "r²SCAN": {"their_sites'_distance_Å": 2.71, "shared_neighbours": 3, "change_in_relaxation_volume_Å³": 0.4, "host's_largest_move_Å": 0.05, "Al": {"neighbours_Å": "2 Ru at 2.64, 2 Ru at 2.66, 2 Ru at 2.68, 1 Ru at 2.69, 1 Ru at 2.70, 1 Ru at 2.71, 1 Ru at 2.74, 1 Ru at 2.78", "off_its_site_Å": 0.05, "Bader_charge": 1.98}, "P": {"neighbours_Å": "2 Ru at 2.54, 1 Ru at 2.55, 1 Ru at 2.60, 2 Ru at 2.65, 1 Ru at 2.68, 2 Ru at 2.73, 1 Ru at 2.77", "off_its_site_Å": 0.2, "Bader_charge": -0.39}}}, {"distance_Å": 3.81, "binding_energy_eV": {"r²SCAN": -0.001, "PBEsol": -0.006, "RPBE": -0.004}, "of_which_the_corrections_eV": {"for_images": -0.001, "to_the_densest_mesh": -0.018}, "r²SCAN": {"their_sites'_distance_Å": 3.79, "shared_neighbours": 4, "change_in_relaxation_volume_Å³": 0.0, "host's_largest_move_Å": 0.04, "Al": {"neighbours_Å": "3 Ru at 2.65, 1 Ru at 2.66, 2 Ru at 2.67, 2 Ru at 2.71, 2 Ru at 2.73, 2 Ru at 2.75", "off_its_site_Å": 0.02, "Bader_charge": 2.0}, "P": {"neighbours_Å": "3 Ru at 2.62, 2 Ru at 2.63, 1 Ru at 2.64, 2 Ru at 2.72, 4 Ru at 2.73", "off_its_site_Å": 0.01, "Bader_charge": -0.35}}}, {"distance_Å": 4.25, "binding_energy_eV": {"r²SCAN": -0.299, "PBEsol": -0.304, "RPBE": -0.273}, "of_which_the_corrections_eV": {"for_images": 0.0, "to_the_densest_mesh": -0.013}, "r²SCAN": {"their_sites'_distance_Å": 4.27, "shared_neighbours": 3, "change_in_relaxation_volume_Å³": 0.2, "host's_largest_move_Å": 0.05, "Al": {"neighbours_Å": "5 Ru at 2.67, 1 Ru at 2.68, 4 Ru at 2.72, 2 Ru at 2.73", "off_its_site_Å": 0.0, "Bader_charge": 1.99}, "P": {"neighbours_Å": "2 Ru at 2.58, 1 Ru at 2.61, 2 Ru at 2.64, 1 Ru at 2.67, 2 Ru at 2.69, 2 Ru at 2.74, 2 Ru at 2.78", "off_its_site_Å": 0.05, "Bader_charge": -0.36}}}, {"distance_Å": 4.61, "binding_energy_eV": {"r²SCAN": 0.056, "PBEsol": 0.051, "RPBE": 0.05}, "of_which_the_corrections_eV": {"for_images": 0.001, "to_the_densest_mesh": -0.016}, "r²SCAN": {"their_sites'_distance_Å": 4.69, "shared_neighbours": 2, "change_in_relaxation_volume_Å³": 0.0, "host's_largest_move_Å": 0.03, "Al": {"neighbours_Å": "4 Ru at 2.66, 2 Ru at 2.67, 6 Ru at 2.73", "off_its_site_Å": 0.0, "Bader_charge": 1.99}, "P": {"neighbours_Å": "2 Ru at 2.59, 2 Ru at 2.63, 4 Ru at 2.66, 2 Ru at 2.73, 2 Ru at 2.80", "off_its_site_Å": 0.08, "Bader_charge": -0.35}}}, {"distance_Å": 5.0, "binding_energy_eV": {"r²SCAN": 0.099, "PBEsol": 0.097, "RPBE": 0.088}, "of_which_the_corrections_eV": {"for_images": -0.001, "to_the_densest_mesh": -0.014}, "r²SCAN": {"their_sites'_distance_Å": 5.06, "shared_neighbours": 1, "change_in_relaxation_volume_Å³": -0.1, "host's_largest_move_Å": 0.05, "Al": {"neighbours_Å": "1 Ru at 2.65, 1 Ru at 2.66, 2 Ru at 2.67, 1 Ru at 2.68, 1 Ru at 2.69, 1 Ru at 2.71, 2 Ru at 2.72, 1 Ru at 2.73, 2 Ru at 2.74", "off_its_site_Å": 0.02, "Bader_charge": 2.0}, "P": {"neighbours_Å": "1 Ru at 2.55, 1 Ru at 2.62, 2 Ru at 2.63, 1 Ru at 2.66, 1 Ru at 2.67, 2 Ru at 2.70, 2 Ru at 2.72, 2 Ru at 2.76", "off_its_site_Å": 0.05, "Bader_charge": -0.35}}}], "greatest_binding_energy_of_these_eV": {"r²SCAN": 0.136, "PBEsol": 0.143, "RPBE": 0.134}, "the_methods'_agreement": {"the_closest_form": "attracts in r²SCAN, PBEsol and RPBE", "each_method's_lowest_form": "attracts in r²SCAN, PBEsol and RPBE", "methods_that_prefer_another_form_than_r²SCAN's_by_over_0.02_eV": "none"}, "pairing_constant": {"about": "The number of pairs over the product of the lone guests' numbers, all three counted per host atom, in a dilute solution at equilibrium. It's summed over the listed forms that bind, each by its number of orientations, and has no vibrational or magnetic entropy, so it's good only to an order of magnitude at best. It's less sure where a lone guest rattles on its site, as F does in Cu, whose 24 orientations could as well count as one. The guests may not move fast enough to reach it.", "log10_at_100_°C": {"r²SCAN": 2.8, "PBEsol": 2.9, "RPBE": 2.8}, "log10_at_400_°C": {"r²SCAN": 2.1, "PBEsol": 2.2, "RPBE": 2.1}}, "atoms_near_r²SCAN's_lowest_pair_Å": "Al 0.00 0.00 0.00; P 1.59 -0.92 -2.24; Ru 1.38 -2.36 -4.28; Ru 2.74 -0.02 -4.28; Ru 2.77 -3.16 -2.16; Ru 4.12 -0.81 -2.16; Ru 1.37 -2.35 -0.05; Ru 2.72 -0.01 -0.05; Ru 0.03 1.55 2.15; Ru -1.33 -0.80 2.15; Ru 0.04 1.54 -2.17; Ru -1.31 -0.81 -2.17; Ru 1.38 -0.80 2.14; Ru -1.35 2.34 -0.01; Ru -2.70 -0.01 -0.01; Ru 0.04 -0.02 -4.30; Ru 1.40 2.35 -0.02; Ru -1.33 -2.38 -0.02; Ru 2.74 1.58 -2.15; Ru 0.00 -3.17 -2.15", "doubts": ["Some of these results are doubtful; see the notes after them."], "notes_on_the_results": {"doubts": ["r²SCAN's binding energy is still +0.10 eV in the farthest form, so further shells, and the guests' periodic images, may matter too.", "At 2.95 Å, the correction to the densest mesh is over half the size of r²SCAN's binding energy, and a denser one could change it again. The methods share that correction, so their agreement doesn't test it."]}, "run_times": ["a reference's energy against its size, by r²SCAN in VASP (2 atoms): 155 s on 32 vCPUs (AMD EPYC).", "a reference's energy against its size, by PBEsol in VASP (2 atoms): 89 s on 32 vCPUs (AMD EPYC).", "a reference's energy against its size, by RPBE in VASP (2 atoms): 108 s on 32 vCPUs (AMD EPYC).", "a relaxation by r²SCAN at the quick settings, in VASP, 11 runs (96 to 97 atoms): 1,445 to 6,870 s each on 32 vCPUs (AMD EPYC, Intel Xeon).", "the strained host, for its stiffness, by r²SCAN in VASP, 6 runs (2 atoms): 556 to 1,048 s each on 32 vCPUs (AMD EPYC).", "tests of the perfect cell for a distortion and a moment, by r²SCAN in VASP (96 atoms): 9,716 s on 32 vCPUs (AMD EPYC).", "a single point by r²SCAN at the final settings, and on a denser mesh with its density held, in VASP, 10 runs (96 to 97 atoms): 3,997 to 16,811 s each on 32 vCPUs (AMD EPYC, Intel Xeon).", "a search with the learned potential PET-MAD, 5 runs: 31 to 195 s each on 8 vCPUs (AMD EPYC).", "a single point by PBEsol at the final settings, in VASP, 9 runs (96 atoms): 695 to 4,818 s each on 32 vCPUs (AMD EPYC, Intel Xeon).", "a single point by RPBE at the final settings, in VASP, 9 runs (96 atoms): 623 to 6,325 s each on 32 vCPUs (AMD EPYC, Intel Xeon)."]}